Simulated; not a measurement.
{"formula": "CaRhRuO6", "space_group": "P-31c", "property": "Mössbauer parameters", "of": {"nucleus": "99Ru"}, "method": {"name": "r²SCAN", "program": "dft", "known_error": "In our tests its isomer shifts missed 11 measured ones by 0.06 mm/s on average, of a range of 1.9."}, "notes": ["The parameters are for atoms at rest. Velocities are for the γ ray of 89.4 keV. The coupling is eQVzz, for the excited level's tabulated quadrupole moment Q of +231 mb (Stone, IAEA, INDC(NDS)-0833, 2021).", "The hyperfine field rests on the calculated magnetic order, leaves out its orbital and dipolar parts, which can be as large, and isn't given as a value. In our tests on two oxides, with parallel spins, it was 0.9 and 2.9 times the measured one.", "The isomer shift is against Ru metal, from the density at the nucleus by a straight line that is fitted to the measured shifts of 11 sites. Four of those are complex ions, which we calculated in salts of our own choice. We haven't compared this nucleus's calculated couplings with measured ones.", "The gradients are those of the magnetic state, whose order, uneven filling of the orbitals or slight distortion can give a site a gradient or an asymmetry that the structure's symmetry forbids.", "The gradient at Ru depends on how its open d shell is filled, which spin–orbit coupling, left out here, can change. In our tests on four salts of Fe with nearly degenerate d orbitals, the splittings were mostly 1.6 to 3 times too large.", "The remaining notes are on the crystal's structure and ground state.", "The ground state leaves out spin–orbit coupling, which is strong on Rh and Ru, and can change or remove the moments, and with them the order and any gap.", "r²SCAN can choose the wrong magnetic order, or give one to a crystal that really has none."], "caution": "The crystal's structure or ground state is in some doubt; see the notes after the results.", "values": {"sites": {"Ru": {"isomer_shift_mm_per_s": 0.19, "quadrupole_coupling_mm_per_s": 0.08, "Vzz_1e21_V_per_m2": 1.08, "asymmetry": 0, "Vzz_axis": "along c", "contact_hyperfine_field_T": null}}}, "structure": {"cell": {"a": 5.18, "c": 9.759}, "sites": [["Ca", "2b", 0, 0, 0], ["Rh", "2c", "1/3", "2/3", 0.25], ["Ru", "2d", "2/3", "1/3", 0.25], ["O", "12i", 0.0046, 0.3782, 0.6425]], "relaxed_in": "r²SCAN", "starting_structure": "a calculated one from the Alexandria database"}, "ground_state": {"method": "r²SCAN", "program": "dft", "energy_above_hull_meV_per_atom": 55, "magnetic_order": "antiferromagnetic", "kind_of_order_is_decided_in_this_method": false}, "notes_on_the_results": {"notes": ["At Ru the calculation gives a contact hyperfine field of size 38.0 T.", "By Löwdin's projections, Ru's d orbitals hold 5.94 electrons, and dxy + dx²−y² − (dxz + dyz)/2 − dz² is −0.03, with z along the axis of Vzz. These counts move charge from anions to cations, so they compare only between sites with like neighbours, and to about 0.03 electron. A positive imbalance makes Vzz more positive, but uneven p orbitals, which aren't counted, often outweigh it.", "The remaining notes are on the crystal's structure and ground state.", "The magnetic order is undecided, since the lowest states are too close to rank with confidence.", "Without a U, the gap in r²SCAN of a compound with moments on an open d shell can be several times too narrow."]}, "run_times": {"this_property": ["r²SCAN single point with electric field gradients (18 atoms, 500 k-points, spin-polarised): 42 s on 16 vCPUs (AMD EPYC).", "r²SCAN single point (18 atoms, 500 k-points, spin-polarised): 51 s on 16 vCPUs (AMD EPYC).", "Together these used 25 vCPU-minutes."]}}